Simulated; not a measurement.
{"formula": "YAl3(BO3)4", "space_group": "R32", "property": "relaxed structure and ground state", "method": {"name": "PBE+D3", "program": "dft", "in_general": "The crystal is relaxed with density functional theory in a plane-wave PAW code, using PBE+D3, with spin. That is PBE, a GGA functional, with the D3(BJ) correction for dispersion forces. DFT starts from a learned potential's guess (PET-MAD or PET-OMat) where that lies near the starting structure, and from the starting structure too where the guess goes far. A few collinear magnetic orders are tried wherever a moment survives, and the relaxation keeps the starting symmetry unless such an order lowers it. All this is at 0 K, for perfectly ordered crystals, without zero-point energy, spin–orbit coupling or a Hubbard U."}, "values": {"volume_Å3_per_atom": 9.09, "density_g_per_cm3": 3.7, "formation_energy_eV_per_atom": -2.872, "band_gap_eV": 5.46, "least_direct_gap_eV": 5.53, "magnetic_order": "none"}, "structure": {"cell": {"a": 9.324, "c": 7.247}, "sites": [["Y", "3a", 0, 0, 0], ["Al", "9d", 0.4447, 0, 0], ["B", "3b", 0, 0, 0.5], ["B", "9e", 0.5566, 0, 0.5], ["O", "9e", 0.1487, 0, 0.5], ["O", "9e", 0.4083, 0, 0.5], ["O", "18f", 0.0327, 0.8163, 0.1877]], "relaxed_in": "PBE+D3", "starting_structure": "a calculated one from the Materials Project", "before_relaxation": {"space_group": "R32", "cell": {"a": 9.365, "c": 7.312}, "sites": [["Y", "3a", 0, 0, 0], ["Al", "9d", 0.4448, 0, 0], ["B", "3b", 0, 0, 0.5], ["B", "9e", 0.5565, 0, 0.5], ["O", "9e", 0.1486, 0, 0.5], ["O", "9e", 0.4082, 0, 0.5], ["O", "18f", 0.0324, 0.8159, 0.1882]]}}, "notes_on_the_results": {"notes": ["Relaxed YAl₃(BO₃)₄: space group R32, 20 atoms in the primitive cell, 9.09 Å³ per atom, 3.70 g/cm³", "Neighbours: Y has 6 O at 2.32 Å [distorted YO₆ trigonal prism; 6 more O at 3.07 Å]. Al has 6 O (2 at 1.87, 2 at 1.93 and 2 at 1.94 Å) [AlO₆ octahedron, angles 78 to 99°]. B1 and B2 have 3 O at 1.37 to 1.39 Å. O1 and O2 have 1 B at 1.38 to 1.39 Å and 2 Al at 1.93 to 1.94 Å. O3 has 1 B at 1.37 Å, 1 Al at 1.87 Å (B–O–Al 134°) and 1 Y at 2.32 Å. The shortest Al–Al distance is 3.01 Å and Y–Al 3.65 Å.", "Formation energy: −2.872 eV per atom, from hcp Y (space group P6_3/mmc), fcc Al (space group Fm-3m), α-rhombohedral B (space group R-3m) and O₂ molecules.", "Magnetism: no moments survive from a start with parallel spins.", "Band gap (PBE+D3): 5.46 eV, indirect, from the zone-boundary point k = (0, 1, 0.5) to a point near k = (0.03, 0, 0.58). The least direct gap is 5.53 eV, at a point near k = (0.14, 0, 0.57). Here k is in the reciprocal axes of the conventional cell."]}, "run_times": {"this_calculation": ["PBE+D3 single point, 2 runs (20 atoms): 6 s (208 k-points) and 11 s (4×4×4 k-mesh, spin-polarised) on 4 vCPUs (AMD EPYC).", "PBE+D3 relaxation (20 atoms, 4×4×4 k-mesh, 6 steps): 17 s on 4 vCPUs (AMD EPYC).", "PBE+D3 single point with band energies, 3 runs (20 atoms, 4×4×4 k-mesh): from 8 s (bands at 24 k-points) to 13 s (bands at 64 k-points) on 4 vCPUs (AMD EPYC), summing to 32 s.", "s-dftd3, D3 dispersion energies at several volumes (20 atoms): 2 s on 4 vCPUs (Intel Xeon).", "Together these used 4.5 vCPU-minutes."]}}